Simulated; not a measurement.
{"formula": "Mo3Ni2N", "space_group": "P4_132", "property": "optical response and colour of a metal", "method": {"name": "r²SCAN", "program": "dft", "known_error": "In our tests on 21 metals, its reflectance near 633 nm missed the measured one by 4 percentage points in the median, but by 19 to 28 in copper, TiN and AuAl₂, and in an earlier test by 38 in VN."}, "notes": ["The spectrum is that of independent particles, without local fields or spin–orbit coupling. The free electrons' damping isn't calculated, but taken as 0.1 eV. The transitions between bands are smeared by 0.1 eV, and their lifetimes, which would smooth peaks and dips, are left out.", "A reflectance is a flat surface's at normal incidence, and the colour is that of its mirror reflection in daylight. They and ε are means over polarisations. The film is free-standing and has that mean ε, and the sunlight is AM1.5G. The sphere is far smaller than the wavelength, and a value for a range is a mean over photon energy.", "The lowest plasmon is taken as the first energy at which ε₁ rises through zero with an ε₂ under 2, or under 5 if that zero is sharp. The strongest peak of energy loss can lie far higher. Over 8 eV ε₁ often grazes zero, so the plasmon can be many eV wide, and another zero could have counted. Its energy hasn't been tested against measurement."], "caution": "The crystal's structure or ground state is in some doubt; see the notes after the results.", "values": {"unscreened_plasma_energy_of_free_electrons_eV": 1.51, "lowest_plasmon_eV": 15.26, "interband_onset_eV": null, "reflectance_percent": {"450 nm": 63, "550 nm": 63, "633 nm": 64, "650 nm": 64}, "permittivity_at_633_nm": {"ε1": 0.54, "ε2": 39}, "interband_ε2": {"0.5 eV": 97, "0.75 eV": 73, "1 eV": 57, "1.25 eV": 51, "1.5 eV": 46, "2 eV": 39, "3 eV": 21, "5 eV": 9.9}, "colour_CIELAB": {"L*": 84, "a*": 0, "b*": 1, "C*": 1}, "sunlight_absorbed_by_an_opaque_piece_percent": 36, "daylight_through_a_10_nm_film_percent": 11, "absorption_of_a_small_sphere_in_water_um2_per_um3": {"400 to 700 nm": 9.2, "700 to 1350 nm": 2.8}, "mean_interband_ε2_from_800_to_2500_nm": 61}, "structure": {"cell": {"a": 6.609}, "sites": [["Mo", "12d", 0.125, 0.2003, 0.4503], ["Ni", "8c", 0.0666, 0.0666, 0.0666], ["N", "4a", 0.375, 0.375, 0.375]], "relaxed_in": "r²SCAN", "starting_structure": "a measured one from the Crystallography Open Database"}, "ground_state": {"method": "r²SCAN", "program": "dft", "energy_above_hull_meV_per_atom": 0, "magnetic_order": "none"}, "notes_on_the_results": {"notes": ["The mean ε₁ first rises through zero at 0.51 eV, but with an ε₂ of 95 that is too damped to count as a plasmon. The lowest zero that is sharp, or has little loss, is the plasmon at 15.26 eV.", "The mean ε₂ of the transitions between bands is already over 1 at 0.3 eV, the lowest energy that is looked at, so no onset is given. A clear window, in which it stays under 1 just above the plasmon, is looked for only where the plasmon lies under 5 eV.", "The absorption of a small sphere of it in water has no strong, clear peak between 0.5 and 5 eV, but rises to 54 μm² per μm³ by 5 eV. The sphere's plasmon needs ε₁ near −3.5 and a small ε₂.", "The remaining notes are on the crystal's structure and ground state.", "Learned potentials relaxed some other structures of this formula and put them higher, and DFT didn't calculate them, so one may still be lower."]}, "run_times": {"this_property": ["r²SCAN single point with independent-particle optics (24 atoms, 256 k-points, 193 empty bands): 16 min on 16 vCPUs (AMD EPYC)."]}}